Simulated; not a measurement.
{"formula": "NaFeCl4", "space_group": "P2_12_12_1", "property": "orbital make-up of the electronic states", "method": {"name": "r²SCAN+U+rVV10 (U = 2.5 eV on Fe), with Löwdin's projections of the states", "program": "our DFT code", "known_error": "In our tests on eleven compounds of Cr to Ni, VASP's U, which acts on other orbitals than our DFT code's, gave the d states 1 to 9 points more of the valence edge, in one made the lowest empty state another band's, and moved the d states' centre up by up to 0.4 eV and the anion's p down by up to 0.6 in the five where those were compared, while another choice of orbitals often changes a share by 10 to 60% of itself."}, "notes": ["Our DFT code projects the states on free atoms' orbitals, made orthogonal by Löwdin's method, and our own script averages over energy, so counts and shares are approximate.", "A shell's centre is the mean energy of the middle 80% of its filled states, over all its element's atoms, and its marks are the means around their 10% and 90% points. Its count includes its share of the bonds, so a formally empty shell has one too.", "Energies are from the valence-band top, and states are counted down to −12 eV, or −17 for Cl 3p. A shell may have gaps between its marks, so its centre is a mean and needn't be a level. Weight in a distant band can pull a mark far out, and the centre too.", "The U lowers the filled states of the shell that it acts on and raises the empty ones, so these figures depend on its size.", "The shares of the highest filled and the lowest empty state are means over any states that are degenerate with them. Those within 0.3 eV can differ, since a flatter band nearby can outweigh that state.", "The rest of the states lies in shells that aren't named, such as most elements' outer s, or in no orbital, as between the atoms. Most metals' empty p shells aren't projected on, so their neighbours' counts and shares take in part of that weight.", "The remaining notes are on the crystal's structure and ground state.", "In our tests on five chlorides and bromides, the gap in r²SCAN with a U was up to 1.5 eV too narrow.", "r²SCAN+U+rVV10 can choose the wrong magnetic order, or give one to a crystal that really has none."], "caution": "The crystal's structure or ground state is in some doubt; see the notes after the results.", "values": {"filled_shells": {"Fe 3d": {"electrons_per_atom": 5.8, "centre_eV": -5.15, "lower_mark_eV": -5.9, "upper_mark_eV": -1.3}, "Cl 3p": {"electrons_per_atom": 5.6, "centre_eV": -1.33, "lower_mark_eV": -2.9, "upper_mark_eV": -0.2}}, "shares_within_0.3_eV_of_the_valence_band_top_percent": {"Cl 3p": 95, "Fe 3d": 4, "the rest": 1}, "shares_within_0.3_eV_of_the_conduction_band_bottom_percent": {"Fe 3d": 79, "Cl 3p": 18, "the rest": 3}, "shares_of_the_highest_filled_state_percent": {"Cl 3p": 94, "Fe 3d": 5}, "shares_of_the_lowest_empty_state_percent": {"Fe 3d": 89, "Cl 3p": 9, "the rest": 3}}, "structure": {"cell": {"a": 6.182, "b": 9.68, "c": 10.032}, "sites": [["Na", "4a", 0.0566, 0.0398, 0.1346], ["Fe", "4a", 0.0304, 0.7389, 0.7878], ["Cl", "4a", 0.14, 0.5586, 0.9034], ["Cl", "4a", 0.1695, 0.7327, 0.5849], ["Cl", "4a", 0.1732, 0.9277, 0.8786], ["Cl", "4a", 0.1715, 0.7572, 0.2137]], "relaxed_in": "r²SCAN+U+rVV10 (U = 2.5 eV on Fe)", "starting_structure": "a measured one from the Crystallography Open Database"}, "ground_state": {"method": "r²SCAN+U+rVV10", "program": "our DFT code", "energy_above_hull_meV_per_atom": 12, "magnetic_order": "antiferromagnetic"}, "notes_on_the_results": {"notes": ["The remaining notes are on the crystal's structure and ground state.", "Its volume ends 5% smaller than in the measured structure from which it began, which is beyond the usual error."]}, "run_times": {"this_property": ["Our DFT code, r²SCAN+U+rVV10 single point with density of states (24 atoms, 36 k-points, 324-point k-mesh for the density of states, spin-polarised): 4.5 min on 16 vCPUs (AMD EPYC)."]}}